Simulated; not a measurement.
{"material": "Pd(001) on PbF₂(111) (fluorite structure)", "family": "metal films on oxides and halides", "design": {"metal": "Pd(001)", "substrate": "PbF2(111)"}, "interface": "Pd(001) on PbF₂(111) (fluorite structure)", "metal_structure": "fcc", "model": "A clean film on a clean face, at 0 K. It is strained to a common cell with at least six of its atoms to a layer, and never to a smaller one or a multiple of that, even where the two lattices match, so it usually meets the face at many different sites. The work of adhesion is the work to part them, or twice the metal's surface energy if that is less. The contact angle follows from it by the Young–Dupré equation.", "method": "r²SCAN+rVV10 with PAW at 450 eV, in the DFT code. The learned potential PET-MAD searched for the face's reconstruction and the film's placing, and DFT relaxed the lowest that it found, with the ceramic's lower half held and the film's outer layers rigid. There is no dipole correction. Each material's crystal and surface energy, and an insulator's band edges, were calculated once beforehand, and aren't among this design's timed runs.", "check_against_measurements": {"summary": "The work of adhesion was compared with published wetting, mostly read at second hand (Harding 1970, Ogino 1973, Li 1992, Gladkikh 2015, and others). Nearly all is of liquid drops, whose works were divided by 0.78, the median ratio of the liquids' measured tensions to the calculated surface energies. On 46 pairs, changes were 0.73 J/m² off, against 0.84 for predicting none, but changes of substrate alone were no better than predicting none, and Fe, Co and Ni on silica came out about 1 J/m² too low. So the least change is supported only for a change of metal. A single contact angle, fitted to all pairs, does better, at 0.60. Pairs that reacted in the laboratory were left out, though some are allowed here, such as Ti on MgO. The angle was not scored, and the height and the barrier are unchecked. Three pairs that were found later, on Y₂O₃ and BaTiO₃, were missed by 0.4 to 0.6 J/m², and leave those figures nearly as they are. Only 16 of the listed crystals were compared, so the rest are unchecked, as are films of Sb, Bi and compounds.", "properties": {"work of adhesion": {"bar": "missed, with an error in a change of 0.73 J/m² where at most 0.45 was allowed, and 73% of signs right where 80% were needed", "least_change_taken_as_resolved": "0.8 J/m²"}}, "failed": {"a work of adhesion's change between two substrates": "an error in a change of 0.68 J/m², against a bar of 0.45 and 0.60 for predicting no change"}}, "warnings": ["There is no spin–orbit coupling, which weakens the bonds of metallic bismuth, and lowers the conduction edge of a compound of lead or bismuth."], "work_of_adhesion_J_per_m2": 0.89, "work_to_part_J_per_m2": 0.89, "work_to_part_before_sides_relax_J_per_m2": 0.93, "work_to_part_by_PET_MAD_J_per_m2": 0.48, "contact_angle_degrees": 125, "metal_surface_energy_J_per_m2": 2.1, "ceramic_surface_energy_mean_of_both_faces_J_per_m2": 0.38, "first_layer_above_highest_ceramic_atom_angstrom": 2.05, "first_layer_to_nearest_ceramic_atom": {"Pd–F": {"least_angstrom": 2.25, "mean_angstrom": 2.74}, "Pd–Pb": {"least_angstrom": 2.88, "mean_angstrom": 3.18}}, "in_the_top_angstrom_of_a_cell_of_the_bare_face": "1 F and 1 Pb", "area_angstrom2": 90.2, "film_principal_strains": [0.0307, -0.0375], "angle_as_laid_between_film_shortest_in_plane_bond_and_face_shortest_repeat_degrees": 0.0, "k_mesh": [3, 3, 1], "electron_barrier_with_HSE06_edges_eV": 2.84, "ceramic_HSE06_gap_on_its_mesh_eV": 5.75, "barrier_range_over_the_middle_atoms_eV": 0.22, "barrier_definition": "The bulk's HSE06 conduction edge, lined up on the electrostatic potential at the slab's middle atoms, less the slab's r²SCAN+rVV10 Fermi level. The range is the span of those atoms' line-ups. That span is between single sites of a thin, relaxed slab, and isn't the mean's error. In 173 test designs the innermost atoms alone moved the mean by at most about 0.25 eV.", "bulk_HSE06_and_r2SCAN_edges_seconds_on_16_CPUs": 18, "crystals": ["PbF₂ is indexed in Fm-3m, with a = 5.891 Å, as DFT relaxed it. It started from the Crystallography Open Database's entry 9014557, which PET-MAD relaxed first."], "structure_relaxed_by_PET_MAD": {"cell_angstrom": [[-4.165, 7.215, 0.0], [-8.331, -7.215, 0.0], [0.0, 0.0, 27.295]], "elements": ["F", "F", "F", "F", "F", "F", "Pb", "Pb", "Pb", "Pb", "Pb", "Pb", "F", "F", "F", "F", "F", "F", "F", "F", "F", "F", "F", "F", "Pb", "Pb", "Pb", "Pb", "Pb", "Pb", "F", "F", "F", "F", "F", "F", "F", "F", "F", "F", "F", "F", "Pb", "Pb", "Pb", "Pb", "Pb", "Pb", "F", "F", "F", "F", "F", "F", "Pd", "Pd", "Pd", "Pd", "Pd", "Pd", "Pd", "Pd", "Pd", "Pd", "Pd", "Pd", "Pd", "Pd", "Pd", "Pd", "Pd", "Pd", "Pd", "Pd", "Pd", "Pd", "Pd", "Pd", "Pd", "Pd", "Pd", "Pd", "Pd", "Pd", "Pd", "Pd", "Pd", "Pd", "Pd", "Pd", "Pd", "Pd", "Pd", "Pd", "Pd", "Pd", "Pd", "Pd", "Pd", "Pd", "Pd", "Pd"], "positions_angstrom": [[-4.167, 2.404, 5.5], [-10.415, -1.204, 5.5], [-2.084, -1.204, 5.5], [-8.332, -4.811, 5.5], [-6.25, -1.204, 5.5], [-8.332, 2.404, 5.5], [-6.252, 1.2, 6.155], [-4.17, 4.807, 6.155], [-4.17, -2.408, 6.155], [-2.087, 1.2, 6.155], [-8.335, -2.408, 6.155], [-10.418, 1.2, 6.155], [-8.332, -0.001, 7.05], [-6.249, 3.606, 7.05], [-6.249, -3.608, 7.05], [-4.167, -0.001, 7.05], [-2.084, 3.606, 7.05], [-4.166, 7.213, 7.05], [-6.25, 1.201, 8.611], [-4.167, 4.808, 8.611], [-4.167, -2.406, 8.611], [-2.085, 1.201, 8.611], [-8.333, -2.406, 8.611], [-10.416, 1.201, 8.611], [-8.331, 0.0, 9.525], [-6.248, 3.607, 9.525], [-6.248, -3.607, 9.525], [-4.165, 0.0, 9.525], [-2.083, 3.607, 9.525], [0.0, 0.0, 9.525], [-4.17, 2.405, 10.393], [-10.403, -1.205, 10.4], [-2.075, -1.203, 10.397], [-8.327, -4.798, 10.398], [-6.261, -1.214, 10.437], [-8.331, 2.404, 10.408], [-8.342, 0.038, 12.122], [-6.283, 3.587, 12.098], [-6.22, -3.65, 12.131], [-4.146, 0.011, 12.065], [-2.079, 3.606, 12.097], [-4.177, 7.222, 12.113], [-4.182, 2.392, 12.904], [-10.398, -1.226, 12.995], [-2.062, -1.173, 12.956], [-8.351, -4.793, 13.003], [-6.273, -1.223, 12.951], [-8.318, 2.411, 12.984], [-6.191, 1.2, 13.762], [-4.183, 4.782, 13.68], [-4.152, -2.395, 13.671], [-2.132, 1.218, 13.714], [-8.314, -2.393, 13.588], [-10.458, 1.168, 13.899], [-12.02, 6.548, 15.914], [-9.596, 7.74, 15.867], [-7.119, 8.94, 15.853], [-13.027, 2.938, 15.922], [-10.628, 4.16, 15.927], [-8.2, 5.367, 15.867], [-5.756, 6.499, 15.918], [-11.676, 0.5, 15.901], [-9.213, 1.78, 15.896], [-10.962, 10.191, 15.919], [-8.516, 11.327, 15.852], [-14.418, 5.34, 15.928], [-13.914, 7.156, 17.883], [-11.486, 8.361, 17.87], [-9.03, 9.563, 17.845], [-6.621, 10.736, 17.876], [-12.525, 4.746, 17.891], [-10.096, 5.962, 17.882], [-7.682, 7.138, 17.851], [-5.234, 8.335, 17.874], [-11.139, 2.333, 17.885], [-8.714, 3.545, 17.876], [-6.275, 4.737, 17.888], [-3.84, 5.938, 17.876], [-12.005, 6.546, 19.849], [-9.575, 7.748, 19.849], [-7.145, 8.95, 19.849], [-13.046, 2.938, 19.849], [-10.616, 4.141, 19.849], [-8.186, 5.343, 19.849], [-5.757, 6.546, 19.849], [-11.658, 0.533, 19.849], [-9.228, 1.736, 19.849], [-10.963, 10.153, 19.849], [-8.534, 11.355, 19.849], [-14.434, 5.343, 19.849], [-13.914, 7.147, 21.795], [-11.484, 8.349, 21.795], [-9.054, 9.552, 21.795], [-6.624, 10.754, 21.795], [-12.525, 4.742, 21.795], [-10.096, 5.944, 21.795], [-7.666, 7.147, 21.795], [-5.236, 8.349, 21.795], [-11.137, 2.337, 21.795], [-8.707, 3.54, 21.795], [-6.277, 4.742, 21.795], [-3.848, 5.944, 21.795]]}, "structure_relaxed_by_DFT": {"cell_angstrom": [[-4.165, 7.215, 0.0], [-8.331, -7.215, 0.0], [0.0, 0.0, 27.295]], "elements": ["F", "F", "F", "F", "F", "F", "Pb", "Pb", "Pb", "Pb", "Pb", "Pb", "F", "F", "F", "F", "F", "F", "F", "F", "F", "F", "F", "F", "Pb", "Pb", "Pb", "Pb", "Pb", "Pb", "F", "F", "F", "F", "F", "F", "F", "F", "F", "F", "F", "F", "Pb", "Pb", "Pb", "Pb", "Pb", "Pb", "F", "F", "F", "F", "F", "F", "Pd", "Pd", "Pd", "Pd", "Pd", "Pd", "Pd", "Pd", "Pd", "Pd", "Pd", "Pd", "Pd", "Pd", "Pd", "Pd", "Pd", "Pd", "Pd", "Pd", "Pd", "Pd", "Pd", "Pd", "Pd", "Pd", "Pd", "Pd", "Pd", "Pd", "Pd", "Pd", "Pd", "Pd", "Pd", "Pd", "Pd", "Pd", "Pd", "Pd", "Pd", "Pd", "Pd", "Pd", "Pd", "Pd", "Pd", "Pd"], "positions_angstrom": [[-4.167, 2.404, 5.5], [-10.415, -1.204, 5.5], [-2.084, -1.204, 5.5], [-8.332, -4.811, 5.5], [-6.25, -1.204, 5.5], [-8.332, 2.404, 5.5], [-6.252, 1.2, 6.155], [-4.17, 4.807, 6.155], [-4.17, -2.408, 6.155], [-2.087, 1.2, 6.155], [-8.335, -2.408, 6.155], [-10.418, 1.2, 6.155], [-8.332, -0.001, 7.05], [-6.249, 3.606, 7.05], [-6.249, -3.608, 7.05], [-4.167, -0.001, 7.05], [-2.084, 3.606, 7.05], [-4.166, 7.213, 7.05], [-6.25, 1.201, 8.611], [-4.167, 4.808, 8.611], [-4.167, -2.406, 8.611], [-2.085, 1.201, 8.611], [-8.333, -2.406, 8.611], [-10.416, 1.201, 8.611], [-8.331, 0.0, 9.525], [-6.248, 3.607, 9.525], [-6.248, -3.607, 9.525], [-4.165, 0.0, 9.525], [-2.083, 3.607, 9.525], [0.0, 0.0, 9.525], [-4.177, 2.396, 10.367], [-10.407, -1.207, 10.423], [-2.078, -1.197, 10.399], [-8.332, -4.8, 10.422], [-6.27, -1.215, 10.443], [-8.328, 2.405, 10.399], [-8.346, 0.083, 12.064], [-6.29, 3.584, 12.042], [-6.191, -3.672, 12.071], [-4.155, 0.007, 12.024], [-2.136, 3.572, 12.028], [-4.185, 7.217, 12.035], [-4.178, 2.391, 12.863], [-10.408, -1.221, 12.924], [-2.07, -1.168, 12.898], [-8.343, -4.799, 12.929], [-6.286, -1.223, 12.934], [-8.319, 2.411, 12.936], [-6.209, 1.2, 13.605], [-4.197, 4.785, 13.474], [-4.152, -2.378, 13.482], [-2.121, 1.21, 13.519], [-8.341, -2.408, 13.14], [-10.464, 1.164, 13.652], [-12.012, 6.547, 15.704], [-9.562, 7.688, 15.684], [-7.136, 8.986, 15.667], [-13.023, 2.947, 15.72], [-10.633, 4.164, 15.715], [-8.177, 5.321, 15.676], [-5.763, 6.538, 15.745], [-11.674, 0.503, 15.704], [-9.207, 1.78, 15.697], [-10.943, 10.158, 15.736], [-8.523, 11.371, 15.658], [-14.408, 5.343, 15.724], [-13.906, 7.159, 17.664], [-11.473, 8.351, 17.658], [-9.022, 9.561, 17.63], [-6.623, 10.754, 17.666], [-12.52, 4.749, 17.676], [-10.086, 5.947, 17.669], [-7.682, 7.143, 17.642], [-5.235, 8.35, 17.664], [-11.132, 2.338, 17.663], [-8.702, 3.539, 17.666], [-6.271, 4.738, 17.67], [-3.84, 5.948, 17.667], [-11.999, 6.548, 19.605], [-9.569, 7.75, 19.605], [-7.14, 8.953, 19.605], [-13.04, 2.941, 19.605], [-10.611, 4.143, 19.605], [-8.181, 5.345, 19.605], [-5.751, 6.548, 19.605], [-11.652, 0.536, 19.605], [-9.222, 1.738, 19.605], [-10.958, 10.155, 19.605], [-8.528, 11.358, 19.605], [-14.429, 5.345, 19.605], [-13.908, 7.149, 21.551], [-11.478, 8.352, 21.551], [-9.049, 9.554, 21.551], [-6.619, 10.756, 21.551], [-12.52, 4.744, 21.551], [-10.09, 5.947, 21.551], [-7.66, 7.149, 21.551], [-5.23, 8.352, 21.551], [-11.131, 2.339, 21.551], [-8.702, 3.542, 21.551], [-6.272, 4.744, 21.551], [-3.842, 5.947, 21.551]]}, "notes_on_the_results": {"warnings": ["The ceramic itself would cleave for less than the work of adhesion, at 0.75 J/m²."]}, "run_times": ["search of a film's placings with PET-MAD (102 atoms): 35 s on 16 vCPUs (AMD EPYC).", "r²SCAN+rVV10 relaxation of a slab, 5 runs (48 to 102 atoms): 41 to 359 s each on 16 vCPUs (AMD EPYC, Intel Xeon).", "r²SCAN+rVV10 levels of a slab (102 atoms): 71 s on 16 vCPUs (AMD EPYC)."]}